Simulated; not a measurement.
{"formula": "Ag2CuGeS4", "space_group": "I-4", "property": "orbital make-up of the electronic states", "method": {"name": "r²SCAN, with Löwdin's projections of the states", "program": "our DFT code", "known_error": "In our tests on 61 crystals, our DFT code and VASP agreed within 0.05 eV on a centre and 1 point on a share nine times in ten, but another choice of orbitals often changes a share by 10 to 60% of itself, and typically moves a centre by 0.1 eV, or by 0.3 for an early metal's d and 0.7 for a metal's p."}, "notes": ["Our DFT code projects the states on free atoms' orbitals, made orthogonal by Löwdin's method, and our own script averages over energy, so counts and shares are approximate.", "A shell's centre is the mean energy of the middle 80% of its filled states, over all its element's atoms, and its marks are the means around their 10% and 90% points. Its count includes its share of the bonds, so a formally empty shell has one too.", "Energies are from the Fermi level, and states are counted down to −12 eV, or −17 for Ge 4s, Ge 4p and S 3p. A shell may have gaps between its marks, so its centre is a mean and needn't be a level. Weight in a distant band can pull a mark far out, and the centre too.", "Densities of states are of both spins, and are converged to about 5%, except beside narrow peaks and in dips. Those at the Fermi level are averaged over about 0.1 eV, so beside a steep edge they take in its tail.", "The rest of the states lies in shells that aren't named, such as most elements' outer s, or in no orbital, as between the atoms. Most metals' empty p shells aren't projected on, so their neighbours' counts and shares take in part of that weight."], "caution": "The crystal's structure or ground state is in some doubt; see the notes after the results.", "values": {"filled_shells": {"Ag 4d": {"electrons_per_atom": 9.8, "centre_eV": -3.39, "lower_mark_eV": -4.7, "upper_mark_eV": -1.5}, "Cu 3d": {"electrons_per_atom": 9.6, "centre_eV": -2.07, "lower_mark_eV": -3.9, "upper_mark_eV": -0.6}, "Ge 4s": {"electrons_per_atom": 1.2, "centre_eV": -10.42, "lower_mark_eV": -14.6, "upper_mark_eV": -6.0}, "Ge 4p": {"electrons_per_atom": 2.2, "centre_eV": null, "lower_mark_eV": null, "upper_mark_eV": -2.0}, "S 3p": {"electrons_per_atom": 4.7, "centre_eV": -3.34, "lower_mark_eV": -5.8, "upper_mark_eV": -0.5}}, "states_at_the_fermi_level_per_eV_per_atom": 0.85, "mean_states_per_eV_per_atom_in_ranges_from_the_fermi_level": {"−1.5 to 0 eV": 0.84, "−0.3 to 0 eV": 0.86, "0 to 0.3 eV": 0.41, "0 to 1.5 eV": 0.085}, "shares_at_the_fermi_level_percent": {"S 3p": 60, "Cu 3d": 21, "Ag 4d": 16, "Ge 4p": 1, "the rest": 3}, "states_at_the_fermi_level_per_eV_per_atom_of_its_element": {"Ag 4d": 0.53, "Cu 3d": 1.4, "Ge 4s": 0.01, "Ge 4p": 0.045, "S 3p": 1.02}}, "structure": {"cell": {"a": 5.63, "c": 10.469}, "sites": [["Ag", "2a", 0, 0, 0], ["Ag", "2c", 0, 0.5, 0.25], ["Cu", "2b", 0, 0, 0.5], ["Ge", "2d", 0, 0.5, 0.75], ["S", "8g", 0.2098, 0.2539, 0.6252]], "relaxed_in": "r²SCAN", "starting_structure": "a calculated one from the Alexandria database"}, "ground_state": {"method": "r²SCAN", "program": "our DFT code", "energy_above_hull_meV_per_atom": 18, "magnetic_order": "none", "kind_of_order_is_decided_in_this_method": false}, "notes_on_the_results": {"notes": ["Part of Ge 4p lies far down, among the s bands, which pull its lower mark down to −13.3 eV, and can pull its centre too, which comes out at −6.72 eV, so neither is given as a value.", "Within 1.5 eV of the Fermi level the density of states, per eV and atom and averaged over about 0.1 eV, is highest (1.27) at the lower end of that range. Within 1.5 eV of the Fermi level it is lowest (0.000) at +1.00 eV.", "The remaining notes are on the crystal's structure and ground state.", "The magnetic order is undecided, since the lowest states are too close to rank with confidence."]}, "run_times": {"this_property": ["Our DFT code, r²SCAN single point with density of states (8 atoms, 7×7×7 k-mesh, 13×13×13 k-mesh for the density of states): 27 s on 16 vCPUs (AMD EPYC)."]}}